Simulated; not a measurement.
{"formula": "Cs2OsO2Cl4", "space_group": "I4/mmm", "property": "relaxed structure and formation energy", "method": {"name": "r²SCAN+rVV10", "program": "dft"}, "notes": ["A learned potential took the relaxation's first steps, and DFT finished it. No distortion of lower symmetry was looked for, except any that an order of spins or orbitals brings, so the crystal may be unstable against one.", "The values with spin–orbit coupling rest on a further run, with no atom moved. All the others leave it out.", "The hull is built from a list of measured and predicted phases of these elements, in the same method. Most of those were relaxed by a learned potential and then loosely by DFT, which in a few left the potential's cell as it was.", "In our tests the cohesive energies of 22 transition metals missed by 0.4 eV per atom on average, and a compound carries its elements' errors in proportion.", "The formation energy is relative to bcc Cs, hcp Os, O₂ molecules and Cl₂ molecules.", "Our list of phases has no other structure of this formula, so none was compared.", "The gap in r²SCAN+rVV10 is typically 20 to 30% too narrow, by our tests."], "values": {"formation_energy_eV_per_atom": -1.578, "energy_above_hull_meV_per_atom": 3, "cohesive_energy_eV_per_atom": 3.92, "band_gap_eV": 1.83, "gap_is_direct": true, "least_direct_gap_eV": 1.83, "density_g_per_cm3": 4.24, "volume_Å3_per_atom": 27.41, "magnetic_order": "none", "formation_energy_with_spin_orbit_eV_per_atom": -1.582, "band_gap_with_spin_orbit_eV": 1.77, "least_direct_gap_with_spin_orbit_eV": 1.77, "dimensions_of_bonding": 3, "is_polar": false, "nearest_neighbours_Å": {"Os–O": 1.74, "Os–Cl": 2.4, "Cs–Cl": 3.52}, "neighbours": {"Cs": "8 Cl at 3.52 Å and 4 O at 3.60 Å [distorted CsCl₈O₄ cuboctahedron]", "Os": "2 O at 1.74 Å (180° apart) and 4 Cl at 2.40 Å [OsO₂Cl₄ octahedron]", "O": "1 Os at 1.74 Å and 4 Cs at 3.60 Å", "Cl": "1 Os at 2.40 Å and 4 Cs at 3.52 Å"}, "lowest_mixture_of_other_formulas": [{"formula": "Cs2OsCl6", "space_group": "I4/mmm", "share_of_atoms": 0.5, "formation_energy_eV_per_atom": -1.555, "structure_is_by_analogy": true}, {"formula": "OsO4", "space_group": "C2/c", "share_of_atoms": 0.278, "formation_energy_eV_per_atom": -1.022, "structure_is_from": "the Materials Project"}, {"formula": "CsCl", "space_group": "Pm-3m", "share_of_atoms": 0.222, "formation_energy_eV_per_atom": -2.341, "structure_is_from": "the Materials Project"}], "energy_above_that_mixture_meV_per_atom": 3}, "structure": {"cell": {"a": 7.041, "c": 9.951}, "sites": [["Cs", "4d", 0, 0.5, 0.25], ["Os", "2a", 0, 0, 0], ["O", "4e", 0, 0, 0.1745], ["Cl", "8h", 0.241, 0.241, 0]], "relaxed_in": "r²SCAN+rVV10", "before_relaxation": {"source": "a calculated one, made by putting other elements into a structure from the Materials Project or the Crystallography Open Database and relaxing it with the learned potential PET-OMat", "space_group": "I4/mmm", "cell": {"a": 7.414, "c": 10.25}, "sites": [["Cs", "4d", 0, 0.5, 0.25], ["Os", "2a", 0, 0, 0], ["O", "4e", 0, 0, 0.1717], ["Cl", "8h", 0.2309, 0.2309, 0]]}}, "notes_on_the_results": {"notes": ["The relaxed crystal is itself among the listed phases, one from OQMD.", "No moments survive from a start with parallel spins.", "The band gap is direct, at the zone-boundary point k = (0.5, 0.5, 0). Here k is in the reciprocal axes of the conventional cell."], "on_the_method": {"known_error": "On compounds with a large volume per atom in our tests, it missed measured formation enthalpies by 0.06 eV per atom and volumes by 1.7% on average. Its competing phases and elements may have used any of our builds. Put on one zero, their energies agreed within 0.13 meV per atom in nine of ten, but about one magnetic run in fifty ended in another state."}}, "run_times": {"relaxation_and_ground_state": ["The learned potential PET-MAD, first guess at the structure, which DFT may not use (9 atoms): 12 s on 4 vCPUs (Intel Xeon).", "r²SCAN+rVV10 single point, 3 runs (9 atoms): from 4 s (3×3×3 k-mesh) to 14 s (75 k-points, spin-polarised) on 4 vCPUs (Intel Xeon), summing to 27 s.", "r²SCAN+rVV10 relaxation (9 atoms, 75 k-points, 7 steps): 14 s on 4 vCPUs (Intel Xeon 6975P-C).", "r²SCAN+rVV10 single point with band energies, 2 runs (9 atoms, 75 k-points): 5 s (bands at 4 k-points) and 6 s (bands at 34 k-points) on 4 vCPUs.", "r²SCAN+rVV10+SOC single point with band energies (9 atoms, 3×3×3 k-mesh, bands at 8 k-points): 15 s on 4 vCPUs (Intel Xeon 6975P-C).", "Together these used 5.3 vCPU-minutes."]}}